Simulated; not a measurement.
{"formula": "MgSnN2", "space_group": "Pna2_1", "property": "point defect", "of": {"defect": "Al on Sn's site"}, "method": {"name": "r²SCAN supercell at one k-point, searched from several starting structures in PBEsol, relaxed in VASP, given its energies by single points in our DFT code, corrected for its size, and set against HSE06's band edges", "program": "VASP 6.6.1 for the supercells' structures, with our DFT code for their energies, our DFT code for the band edges and the permittivity, and pydefect 0.10.1 for the correction", "known_error": "Twenty-four acceptors' levels were 0.26 eV from measured ones on average, and mostly too deep, and localised holes were up to 0.8 eV too deep; formation energies were 0.5 eV off for Schottky and Frenkel pairs, nearly all in halides, and a like calculation of neutral oxygen vacancies was 0.8 eV off. All those tests but the oxygen vacancies' had VASP's energies for the supercells, and not our DFT code's. The cells weren't relaxed again in our DFT code, which would usually change the energies only slightly. A capture's relaxation and emission peak are more sensitive to that."}, "notes": ["Charges from +1 to −1 were calculated, in a supercell of 64 atoms whose images lie 10.6 Å apart. There, at one mean-value k-point, away from Γ, VASP relaxed ten defect structures with PBEsol, and then, with r²SCAN, the best at each charge that the defect held. A relaxation stops, often at its first step in the second functional, once it is predicted to gain under 4 meV more in the first or 8 meV in the second, and that gain is counted. One that runs out of steps may have up to 50 meV left. The size correction (after Kumagai and Oba) uses a static permittivity of 8.8 to 10.4 by axis.", "Only the nearest neighbours are listed, so longer bonds may be left out.", "The remaining notes are on the crystal's structure and ground state.", "The gap in r²SCAN is typically 20 to 30% too narrow, by our tests."], "caution": "Some of these results are doubtful; see the notes after them.", "values": {"host_band_gap_eV": 2.27, "stable_charges": null, "transition_levels": [{"charges": "0/-1", "above_valence_band_eV": null, "below_conduction_band_eV": null}], "formation_energy_with_fermi_level_at_valence_band_top_eV": {"0": 1.99, "-1": 2.67}, "formation_energy_with_fermi_level_in_mid_gap_eV": 1.53, "growth_for_these_energies": {"chemical_potentials_from_elements_at_0_K_eV": {"Al": -2.91, "Sn": 0.0}, "in_equilibrium_with": ["elemental Sn", "solid Mg₃N₂ from the Materials Project", "solid AlN from the Materials Project"]}, "unpaired_electrons": {"0": 1, "-1": 0}, "capture_of_a_carrier": {"charge_before": 0, "captures": "electron", "zero_phonon_line_eV": 1.6, "relaxation_energy_eV": 0.5, "mean_phonon_energy_meV": 56, "huang_rhys_factor": 8.9, "classical_barrier_to_nonradiative_capture_eV": 0.61, "emission_peak_if_radiative_eV": 1.1, "emission_width_at_300_K_eV": 0.44}}, "structure": {"cell": {"a": 5.913, "b": 6.878, "c": 5.477}, "sites": [["Mg", "4a", 0.0831, 0.1246, 0], ["Sn", "4a", 0.0834, 0.6257, 0.0029], ["N", "4a", 0.0788, 0.6221, 0.382], ["N", "4a", 0.0852, 0.1276, 0.3843]], "relaxed_in": "r²SCAN", "starting_structure": "a calculated one from the Materials Project"}, "ground_state": {"method": "r²SCAN", "program": "our DFT code", "energy_above_hull_meV_per_atom": 0, "magnetic_order": "none"}, "notes_on_the_results": {"notes": ["Aligned by the mean electrostatic potential, HSE06's valence-band top lies 0.54 eV below r²SCAN's, and its conduction-band bottom 0.13 eV above r²SCAN's, whose gap is 1.59 eV with the supercell's settings. These values leave out spin–orbit coupling, which hardly changes the ground state's gap. Unless it is said below, a deep level stays put while those edges move, so its depth changes by that edge's shift.", "The formation energies and levels are from single points in our DFT code with r²SCAN, at the same k-point, on the structures that VASP relaxed: the perfect cell's and the defect's at charges of +1, 0 and −1, and also as the trapped hole distorts it. The elements' energies are our DFT code's too, as the chemical potentials are. The structures, the spins, the orbitals that decide which states count and the relaxation that follows a capture are VASP's. So are r²SCAN's own gap and band edges above.", "At the level (0/−1) the hole is localised on a single N (one with 1 Al, 2 Mg and 1 Sn neighbours). Its energy is taken from the orbital that it empties, in the distorted cell with that orbital filled, since r²SCAN would spread it out, and moves with the valence-band top from r²SCAN to HSE06. It isn't known whether the defect can turn positive, since no starting structure put a second hole into the first one's distortion.", "At a charge of −1, it has 4 N at 1.92 Å, where Sn had 4 N at 2.07 Å. At a charge of 0 the defect has the localised hole. 51% of its orbital is on one N, with 14% on another N nearby. The first N's bond to Al, of 1.92 Å, lengthens by 0.03 Å, its bond to Sn, of 2.06 Å, lengthens by 0.05 Å, and its 2 bonds to Mg, of 2.10 Å, lengthen by between 0.05 and 0.21 Å.", "By these energies the crystal can't form from N₂ at 1000 K and 1 bar (−1.03 eV for N), so the growth that needs the least of that gas is taken, whether or not it is the best.", "At a charge of 0 the defect can capture an electron from the conduction-band bottom, which frees 1.60 eV. The atoms then move, by 1.3 amu^½ Å in mass-weighted distance, and give 0.50 eV to phonons, so the emission peaks at 1.10 eV. Of that relaxation, 0.15 eV is the correction for the cell's size, mostly for the ions' polarisation beyond it. The motion and its forces are only those within the cell. By the forces that set off that motion, the phonons' mean energy is 56 meV, and so the Huang–Rhys factor is 8.9. That makes the band 0.39 eV wide at half its height in the cold, and 0.44 eV at 300 K. The two states' parabolas cross 0.61 eV up, which is the classical barrier to capture without light. Any error in HSE06's gap passes into these energies. Stiff modes rule the phonons' mean energy, so the Huang–Rhys factor is a lower bound. In our tests in GaN, this method's emission peaks were 0.15 to 0.9 eV too low.", "With two or more holes, this defect may have a lower structure than the search found, since the atoms around it can then bond or move in more ways than were tried. So the values that this is likeliest to change aren't given, and the others are for the structures that were found."]}, "run_times": {"this_property": ["Our DFT code, r²SCAN single point, 6 runs: from 17 s (64 atoms, 1 k-point, charged cell) to 44 s (64 atoms, 1 k-point, spin-polarised) on 4 vCPUs, summing to 2.6 min.", "Our DFT code, HSE06 single point (16 atoms, 54 k-points): 64 s on 16 vCPUs (Intel Xeon).", "Our DFT code, r²SCAN single point with band energies, 2 runs (16 atoms, 108 k-points): 22 s (bands at 14 k-points) and 27 s (bands at 4 k-points) on 4 vCPUs (Intel Xeon).", "Our DFT code, r²SCAN DFPT Γ-point phonons, permittivity and Born charges with their ground state (16 atoms, 72 k-points, 294-point k-mesh for the density and further k-points of its own for the field's response): 64 s on 16 vCPUs (AMD EPYC).", "pydefect, finite-size charge corrections, 14 runs: 2 to 4 s each on 4 vCPUs (AMD EPYC), summing to 30 s.", "Its runs, timed or not, include those on the perfect crystal, and any on an element, but not those behind its hull of competing phases."]}}